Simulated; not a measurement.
{"formula": "CsPm(SeO4)2", "space_group": "P-3", "property": "Bader charges", "method": {"name": "r²SCAN, with Bader's analysis of the density", "program": "our DFT code", "known_error": "In our tests on ten compounds of lanthanides with 4f in the core, our DFT code's charge on the lanthanide was 0.03 to 0.08 e higher than VASP's, and no other element's differed by more."}, "notes": ["Sites are numbered by element in the order of the structure's list, and are given only where an element's atoms differ by 0.05 e or more.", "A Bader charge is not an oxidation state: in a salt it's usually smaller, and in an alloy it also counts how the atoms share the space.", "Our own script averages the atoms' charges, and gives any maximum of the density on a bond between two like atoms of a non-metal or metalloid to those atoms.", "The remaining notes are on the crystal's structure and ground state.", "Pm is calculated as trivalent, with its 4f electrons held in the core, so their moment and levels are left out. Its PAW file is pslibrary's, regenerated with an added f projector that was set by agreement with VASP.", "The gap in r²SCAN is usually too narrow, but the 4f levels that are left out, above all Pr's and Tb's, can really lie inside a wide gap, and make the real one narrower still."], "structure": {"cell": {"a": 5.552, "c": 8.979}, "sites": [["Cs", "1a", 0, 0, 0], ["Pm", "1b", 0, 0, 0.5], ["Se", "2d", "1/3", "2/3", 0.2743], ["O", "2d", "1/3", "2/3", 0.0944], ["O", "6g", 0.0878, 0.3646, 0.3396]], "relaxed_in": "r²SCAN", "starting_structure": "a calculated one from the Alexandria database"}, "values": {"mean_charges_e": {"Cs": 0.92, "Pm": 2.37, "Se": 3.02, "O": -1.17}, "charges_of_unlike_sites_e": {"O1": -1.1, "O2": -1.19}, "mean_basin_volumes_Å3": {"Cs": 37.8, "Pm": 16.6, "Se": 8.5, "O": 19.0}}, "ground_state": {"method": "r²SCAN", "program": "our DFT code", "energy_above_hull_meV_per_atom": 0, "magnetic_order_without_4f_moments": "none"}, "notes_on_the_results": {"notes": ["The basins leave out 7% of the cell, where the density is under 0.001 electrons per bohr³."]}, "run_times": {"this_property": ["Our DFT code, r²SCAN single point with Bader charges (12 atoms, 192 k-points): 54 s on 4 vCPUs (Intel Xeon)."]}}